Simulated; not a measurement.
{"material": "amorphous SiO₂/largely crystalline HfO₂ with an oxide layer of 75% V and 25% Ca", "family": "dipole layers between amorphous silica and largely crystalline hafnia", "design": {"dopant": "Ca", "codopant": "V", "share": 75}, "added_cations_1e14_per_cm2": {"Ca": 1.81, "V": 5.44}, "method": "Learned potentials made this structure. NEP89 quenched the two films, and PET-MAD relaxed them, and then, with every mass set to 25 u, melted the middle of the stack at 5000 K, held it at 3200 K for 4.5 ps, cooled it to 1400 K in 9 ps and then to 100 K, and relaxed it. r²SCAN at 500 eV (PAW, Γ point, dipole correction) then relaxed it for up to 12 steps, towards 0.12 eV/Å. Atoms tagged 0 stayed where the potentials put them, and those tagged 2 moved as one body. The undoped stacks' and crystalline oxides' values were calculated beforehand in the DFT code, with the same PAW files. A threshold shift is the vacuum step of a blank, which is the same stack with a layer of HfO₂, less this stack's.", "check_against_measurements": "This method missed its check: for six elements, differences between mean shifts were 0.32 V off, where 0.25 was allowed and predicting no change gives 0.44. That supports a large change's direction, and not its size. The other quantities are unchecked. No measured shift was compared for Ca. No measured shift was compared for V.", "limits": "There is no silicon channel, gate metal or fixed charge, and the layer was put at the interface by hand. The potentials have no explicit long-range electrostatics. PET-MAD's energies favour large dipoles more than r²SCAN's do, so it probably exaggerates differences between layers. The slab's free faces can set its gap. The melt's height is fixed by an assumed volume for each oxide, which the added thickness mostly repeats.", "note": "This is one small glass. Its step scatters from glass to glass by 0.6 to 1.2 V, depending on the layer, so only the mean of many is a prediction. A state's shares are as the DFT code divides it among the atoms, and another division would give other shares.", "zero_of_the_shifts": "The blank only adds HfO₂ to HfO₂, which should shift nothing, yet its vacuum step lies 0.26 ± 0.05 V from that of the stack with no layer, for an unknown cause. So the zero of these shifts is unsure by about that much, and those from the blank were mostly more negative than the measured ones.", "threshold_shift_of_all_cells_V": {"mean": -0.392, "standard_error": 0.072, "cells": 125, "mean_from_the_stack_with_no_layer": -0.116}, "r2SCAN": {"vacuum_step_hafnia_less_silica_eV": -1.245, "slab_gap_eV": 2.286, "highest_filled_state_shares": {"O": 0.94, "Si": 0.0, "Hf": 0.05, "V": 0.0, "Ca": 0.0}, "lowest_empty_state_shares": {"O": 0.21, "Si": 0.0, "Hf": 0.03, "V": 0.76, "Ca": 0.0}, "threshold_shift_V": 0.229, "largest_force_left_eV_per_angstrom": 0.068, "dopants": {"Ca": {"effective_coordination_number": 5.82, "oxygen_bond_angstrom": 2.375, "share_of_its_oxygens_on_Si": 0.08, "share_of_its_oxygens_on_Hf": 0.58}, "V": {"effective_coordination_number": 3.62, "oxygen_bond_angstrom": 1.709, "share_of_its_oxygens_on_Si": 0.12, "share_of_its_oxygens_on_Hf": 0.62}}, "Si_O_Si_bridges": 45, "oxygens_on_one_Si": 6, "O_O_bonds": 0}, "structure_from_the_learned_potentials": {"cell_angstrom": [10.5, 10.5, 30.0], "elements": "O Si O O O Si Si Si Si O O Si O O O O Si O O O O O O Si O Si O O O O O Si O O O O Si O O Si O O Si O Si Si O O O Si Si Si Si O Si Si O Si O O O Si Si O O O O O O O O O O Hf O O O Hf Hf Hf O O O Hf O O O O Hf Hf Hf Hf O Hf Hf O O O O O Hf Hf O O O Hf Hf Hf O O O O O O O Hf O O O O O O O Hf O O Hf Hf Hf O O Hf O O O O Hf O O O O O O Hf V V O O V V O O O O O O O O V O O O O O Ca Ca O V O", "tags": "1001110111111100000110001101011101111010101110000101000111010000011100012222111221212111111121221122212122212222111211122112121221112211221122121111111111111111111111111", "positions_angstrom": [[0.952, 9.053, 9.882], [4.524, 10.298, 6.018], [1.972, 4.996, 6.564], [3.253, 10.057, 10.269], [2.212, 5.109, 10.932], [5.911, 3.885, 11.894], [3.104, 3.962, 7.134], [10.297, 4.859, 13.935], [6.299, 9.064, 11.091], [1.584, 10.218, 12.289], [8.286, 6.872, 12.796], [0.422, 9.937, 13.419], [0.236, 0.507, 14.615], [7.095, 3.567, 10.814], [4.598, 0.019, 7.656], [3.506, 0.895, 5.355], [0.924, 6.164, 7.029], [7.426, 4.479, 6.411], [9.435, 8.549, 8.728], [0.9, 5.698, 13.086], [6.882, 10.404, 11.816], [1.912, 10.171, 6.96], [0.801, 6.593, 8.598], [9.848, 1.529, 6.362], [9.657, 5.923, 15.048], [8.377, 7.0, 11.191], [3.828, 8.836, 5.794], [8.717, 1.753, 12.121], [4.62, 3.964, 6.467], [5.918, 5.414, 12.459], [4.479, 6.207, 10.432], [0.086, 7.75, 9.486], [3.237, 8.404, 8.313], [6.533, 3.018, 13.113], [5.419, 8.077, 12.059], [3.547, 6.245, 12.931], [2.034, 9.283, 11.046], [7.57, 10.186, 7.611], [9.139, 4.164, 13.028], [2.565, 8.672, 6.838], [9.558, 9.824, 12.479], [9.697, 3.078, 6.769], [8.169, 2.813, 13.209], [7.725, 8.393, 10.758], [4.864, 6.554, 12.005], [2.15, 1.126, 6.238], [9.974, 0.565, 7.676], [9.91, 5.659, 6.645], [6.497, 2.114, 6.998], [3.635, 4.821, 10.178], [7.138, 0.727, 6.428], [8.5, 0.248, 11.593], [8.919, 4.444, 7.117], [8.658, 4.427, 8.736], [4.135, 9.626, 8.941], [7.334, 4.578, 9.604], [5.54, 9.27, 9.678], [2.112, 6.206, 12.141], [6.092, 4.233, 8.613], [3.607, 0.511, 16.171], [2.488, 2.455, 7.134], [8.942, 10.105, 8.494], [6.124, 3.7, 7.07], [1.508, 7.546, 6.355], [8.492, 1.073, 5.583], [7.462, 6.016, 10.294], [8.793, 0.25, 9.985], [9.932, 6.956, 10.744], [3.309, 4.565, 8.6], [6.03, 0.002, 5.482], [0.724, 1.404, 5.505], [4.481, 3.69, 11.073], [3.538, 2.779, 22.827], [5.288, 3.896, 23.108], [0.041, 5.306, 22.626], [5.281, 5.266, 24.577], [1.854, 4.111, 20.878], [6.872, 0.042, 20.488], [6.833, 5.651, 20.533], [7.041, 1.313, 24.218], [7.038, 0.056, 22.636], [7.471, 1.812, 19.712], [1.787, 0.016, 24.59], [5.437, 2.866, 19.177], [7.035, 8.03, 22.819], [5.224, 9.448, 21.027], [1.816, 9.321, 20.965], [1.813, 8.94, 16.902], [10.03, 2.062, 15.79], [3.584, 0.202, 20.52], [0.06, 5.698, 20.54], [1.574, 2.853, 19.287], [3.526, 5.306, 22.627], [8.724, 3.24, 19.116], [8.792, 3.894, 23.111], [8.785, 5.269, 24.578], [10.24, 1.904, 19.591], [5.29, 4.127, 20.99], [8.793, 0.017, 24.588], [5.288, 0.017, 24.591], [5.286, 9.147, 23.118], [3.614, 5.603, 20.54], [3.535, 0.055, 22.634], [0.424, 3.822, 15.032], [0.04, 2.779, 22.829], [3.532, 6.558, 24.212], [1.788, 3.897, 23.115], [0.108, 0.138, 20.515], [0.04, 0.057, 22.63], [0.034, 8.031, 22.822], [5.292, 2.459, 24.638], [1.78, 7.71, 24.642], [8.818, 4.216, 20.956], [1.833, 6.723, 20.656], [5.172, 1.426, 20.546], [3.539, 1.31, 24.218], [6.93, 4.283, 19.006], [3.314, 6.787, 18.502], [5.179, 6.684, 20.807], [1.791, 2.459, 24.645], [5.286, 7.707, 24.64], [0.054, 4.381, 19.072], [8.91, 8.626, 14.938], [7.033, 6.56, 24.207], [6.896, 6.989, 15.316], [7.031, 5.305, 22.622], [1.778, 8.19, 19.134], [8.786, 9.147, 23.114], [0.04, 1.308, 24.218], [6.05, 2.038, 17.412], [1.06, 8.6, 14.253], [0.086, 5.184, 17.003], [7.042, 2.78, 22.824], [8.782, 7.709, 24.639], [3.261, 9.692, 18.766], [1.82, 6.324, 16.194], [1.784, 9.147, 23.115], [3.534, 8.03, 22.828], [1.172, 1.281, 17.21], [8.786, 6.727, 20.347], [1.785, 5.267, 24.589], [8.789, 2.46, 24.645], [8.747, 9.795, 20.931], [0.034, 6.561, 24.212], [2.726, 0.502, 17.467], [6.968, 0.579, 17.191], [9.481, 3.424, 17.181], [0.306, 6.818, 18.532], [3.24, 5.349, 17.436], [8.451, 7.141, 18.531], [6.412, 10.196, 15.954], [3.935, 4.355, 18.887], [2.121, 7.744, 11.598], [8.698, 5.837, 17.478], [3.76, 8.09, 15.351], [4.427, 5.306, 16.394], [1.889, 1.35, 20.655], [8.722, 0.88, 16.984], [8.331, 7.162, 14.553], [6.507, 10.024, 18.537], [6.773, 6.984, 18.816], [8.504, 8.546, 17.706], [1.88, 4.116, 17.472], [8.451, 2.298, 14.689], [10.121, 9.592, 16.677], [5.722, 8.173, 16.93], [3.397, 1.774, 18.636], [2.164, 7.944, 15.529], [0.307, 9.546, 18.915]]}, "structure_after_r2SCAN": {"cell_angstrom": [10.5, 10.5, 30.0], "elements": "O Si O O O Si Si Si Si O O Si O O O O Si O O O O O O Si O Si O O O O O Si O O O O Si O O Si O O Si O Si Si O O O Si Si Si Si O Si Si O Si O O O Si Si O O O O O O O O O O Hf O O O Hf Hf Hf O O O Hf O O O O Hf Hf Hf Hf O Hf Hf O O O O O Hf Hf O O O Hf Hf Hf O O O O O O O Hf O O O O O O O Hf O O Hf Hf Hf O O Hf O O O O Hf O O O O O O Hf V V O O V V O O O O O O O O V O O O O O Ca Ca O V O", "tags": "1001110111111100000110001101011101111010101110000101000111010000011100012222111221212111111121221122212122212222111211122112121221112211221122121111111111111111111111111", "positions_angstrom": [[0.951, 9.058, 9.858], [4.524, 10.298, 6.018], [1.972, 4.996, 6.564], [3.244, 10.067, 10.261], [2.166, 5.114, 10.921], [5.855, 3.887, 11.866], [3.104, 3.962, 7.134], [10.187, 4.873, 13.855], [6.264, 9.059, 11.095], [1.539, 10.244, 12.255], [8.214, 6.831, 12.725], [0.35, 9.954, 13.355], [0.126, 0.519, 14.544], [7.08, 3.605, 10.818], [4.598, 0.019, 7.656], [3.506, 0.895, 5.355], [0.924, 6.164, 7.029], [7.426, 4.479, 6.411], [9.435, 8.549, 8.728], [0.808, 5.723, 13.039], [6.836, 10.407, 11.806], [1.912, 10.171, 6.96], [0.801, 6.593, 8.598], [9.848, 1.529, 6.362], [9.523, 5.927, 14.976], [8.346, 7.012, 11.132], [3.828, 8.836, 5.794], [8.662, 1.758, 12.076], [4.62, 3.964, 6.467], [5.857, 5.407, 12.45], [4.426, 6.218, 10.437], [0.087, 7.752, 9.478], [3.237, 8.404, 8.313], [6.44, 2.983, 13.065], [5.39, 8.068, 12.065], [3.482, 6.246, 12.925], [2.018, 9.3, 11.03], [7.57, 10.186, 7.611], [9.027, 4.179, 12.955], [2.565, 8.672, 6.838], [9.508, 9.817, 12.41], [9.697, 3.078, 6.769], [8.079, 2.814, 13.145], [7.697, 8.415, 10.744], [4.808, 6.553, 12.009], [2.15, 1.126, 6.238], [9.974, 0.565, 7.676], [9.91, 5.659, 6.645], [6.497, 2.114, 6.998], [3.592, 4.83, 10.173], [7.138, 0.727, 6.428], [8.446, 0.252, 11.56], [8.919, 4.444, 7.117], [8.658, 4.427, 8.736], [4.135, 9.626, 8.941], [7.328, 4.59, 9.59], [5.523, 9.248, 9.676], [2.052, 6.215, 12.123], [6.092, 4.233, 8.613], [3.427, 0.536, 16.078], [2.488, 2.455, 7.134], [8.942, 10.105, 8.494], [6.124, 3.7, 7.07], [1.508, 7.546, 6.355], [8.492, 1.073, 5.583], [7.421, 6.051, 10.227], [8.754, 0.264, 9.963], [9.909, 6.964, 10.726], [3.309, 4.565, 8.6], [6.03, 0.002, 5.482], [0.724, 1.404, 5.505], [4.441, 3.69, 11.038], [3.292, 2.921, 22.702], [5.043, 4.038, 22.983], [-0.204, 5.448, 22.501], [5.036, 5.408, 24.452], [1.609, 4.229, 20.772], [6.641, 0.156, 20.359], [6.597, 5.756, 20.4], [6.795, 1.455, 24.092], [6.793, 0.198, 22.51], [7.248, 1.915, 19.577], [1.542, 0.158, 24.464], [5.218, 2.961, 19.046], [6.79, 8.172, 22.693], [4.991, 9.568, 20.896], [1.582, 9.44, 20.842], [1.606, 8.96, 16.809], [9.926, 2.101, 15.712], [3.356, 0.304, 20.407], [-0.183, 5.801, 20.428], [1.351, 2.953, 19.195], [3.281, 5.448, 22.501], [8.498, 3.349, 18.981], [8.546, 4.036, 22.986], [8.539, 5.411, 24.453], [10.011, 2.003, 19.467], [5.057, 4.249, 20.862], [8.548, 0.159, 24.462], [5.043, 0.159, 24.466], [5.04, 9.289, 22.993], [3.372, 5.709, 20.413], [3.29, 0.197, 22.509], [0.314, 3.823, 14.927], [-0.205, 2.921, 22.704], [3.286, 6.7, 24.086], [1.543, 4.039, 22.989], [-0.126, 0.24, 20.384], [-0.206, 0.199, 22.505], [-0.211, 8.173, 22.696], [5.046, 2.601, 24.512], [1.535, 7.852, 24.516], [8.579, 4.329, 20.822], [1.579, 6.836, 20.541], [4.944, 1.535, 20.419], [3.294, 1.452, 24.092], [6.694, 4.378, 18.882], [3.056, 6.828, 18.388], [4.936, 6.789, 20.649], [1.546, 2.601, 24.52], [5.041, 7.849, 24.514], [-0.159, 4.472, 18.97], [8.788, 8.638, 14.796], [6.788, 6.702, 24.082], [6.746, 7.032, 15.194], [6.786, 5.447, 22.497], [1.54, 8.276, 19.023], [8.541, 9.289, 22.989], [-0.205, 1.45, 24.093], [5.852, 2.132, 17.289], [0.943, 8.6, 14.169], [-0.103, 5.244, 16.914], [6.797, 2.922, 22.699], [8.536, 7.851, 24.513], [3.04, 9.76, 18.66], [1.656, 6.346, 16.096], [1.539, 9.289, 22.99], [3.288, 8.172, 22.702], [0.965, 1.284, 17.098], [8.553, 6.838, 20.215], [1.54, 5.409, 24.463], [8.544, 2.602, 24.519], [8.51, 9.914, 20.807], [-0.211, 6.703, 24.086], [2.538, 0.558, 17.374], [6.794, 0.684, 17.068], [9.331, 3.473, 17.068], [0.048, 6.908, 18.391], [3.021, 5.386, 17.326], [8.252, 7.19, 18.379], [6.271, 10.302, 15.813], [3.669, 4.4, 18.791], [2.08, 7.758, 11.591], [8.477, 5.819, 17.408], [3.619, 8.136, 15.313], [4.234, 5.313, 16.316], [1.661, 1.458, 20.533], [8.551, 0.937, 16.907], [8.198, 7.168, 14.461], [6.325, 10.107, 18.399], [6.569, 7.053, 18.681], [8.25, 8.538, 17.446], [1.665, 4.146, 17.354], [8.345, 2.299, 14.622], [9.921, 9.641, 16.564], [5.63, 8.282, 16.801], [3.176, 1.846, 18.501], [2.023, 7.97, 15.459], [0.056, 9.606, 18.804]]}, "run_times": ["melt and quench of 2 cells with the learned potential PET-MAD, 64 runs (169 atoms): 3,159 to 12,857 s each on 4 vCPUs (AMD EPYC, Intel Xeon).", "r²SCAN relaxation, 128 runs (169 atoms): 112 to 1,063 s each on 16 vCPUs (AMD EPYC, Intel Xeon).", "HSE06 single point, 4 runs (169 atoms): 953 to 1,256 s each on 16 vCPUs (AMD EPYC, Intel Xeon)."]}